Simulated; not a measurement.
{"formula": "Al2W3O12", "space_group": "Pbcn", "property": "the elastic constants, and the bulk, shear and Young's moduli", "method": {"name": "small strains, starting from the crystal as relaxed in PBE", "program": "our DFT code", "run_in": "PBE", "as_run": ["Our DFT code strained the relaxed crystal, in PBE."], "by_quantity": ["bulk modulus: PBE, Hill's mean"], "in_general": "The cell is strained slightly along each independent direction, its atoms are relaxed, and the elastic constants are read from the stresses, in the ground state's own method and magnetic order. The moduli are Hill's means for a dense polycrystal at 0 K. They say how a perfect crystal gives at first, and nothing of when it yields or breaks. Our DFT code, VASP or ABINIT gives the forces and stresses, and our own scripts fit the constants to them. Outside our DFT code they also relax the atoms, and they correct VASP's stress for its cutoff."}, "notes": ["Our DFT code strained the relaxed crystal, in PBE."], "structure": {"cell": {"a": 12.839, "b": 9.177, "c": 9.262}, "sites": [["Al", "8d", 0.1183, 0.2502, 0.0327], ["W", "4c", 0, 0.5264, 0.25], ["W", "8d", 0.1443, 0.1071, 0.3847], ["O", "8d", 0.0228, 0.185, 0.435], ["O", "8d", 0.0689, 0.3618, 0.8746], ["O", "8d", 0.0915, 0.4136, 0.1573], ["O", "8d", 0.1396, 0.0852, 0.9123], ["O", "8d", 0.1644, 0.142, 0.1969], ["O", "8d", 0.2452, 0.1855, 0.4923]], "relaxed_in": "PBE", "starting_structure": "a calculated one from the Materials Project"}, "values": {"bulk_modulus_in_GPa": 63, "shear_modulus_in_GPa": 40, "Young's_modulus_in_GPa": 99}, "notes_on_the_results": {"notes": ["Elastic constants in GPa (atoms relaxed under strains of about 1%, x along a and y in the plane of a and b): C₁₁ = 92.9, C₁₂ = 26.1, C₁₃ = 28.6, C₂₂ = 140, C₂₃ = 55.9, C₃₃ = 136, C₄₄ = 48.8, C₅₅ = 32.7, C₆₆ = 35.2.", "A polycrystal, by Hill's mean: bulk modulus 63.4 GPa, shear modulus 39.9 GPa, Young's modulus 98.9 GPa, Poisson's ratio 0.24."]}, "run_times": {"this_calculation": ["Our DFT code, PBE relaxation in a fixed cell for the elastic constants, 7 runs (68 atoms, 24 k-points): from 25 s (3 steps) to 83 s (5 steps) on 16 vCPUs (AMD EPYC), summing to 6.0 min."]}}